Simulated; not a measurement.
{"fragment": "H", "formula": "H", "covered_by": "CH3*, 6 in the cell, or 5.4 a nm²", "face": "CoSi₂(111)", "about": "Part of a network of reactions for the thermal atomic layer deposition of CoSi2 on itself. The slab was cut from the crystal at rev-vdW-DF2's lattice (a = 5.349 Å), and is 10.7 Å thick, with its lowest 50% of atoms held and Si outermost. In rev-vdW-DF2 it had the lowest surface energy of 18 endings of 9 low-index faces that aren't polar, each in its smallest cell, at chemical potentials midway between those of the film's equilibria with its two neighbouring solids. In rev-vdW-DF2's tests of this slab with Cl, CO and an adatom, a finer k-mesh than the energies' moved an energy of adsorption by up to 0.02 eV (1.6%), a wider cell (where the site was the same) by 0.01 eV (1.2%), and more held layers by 0.09 eV (7.5%), where the percentages are of those energies' mean size.", "method": "Plane-wave PAW DFT in our DFT code. rev-vdW-DF2 made the structures and vibrations, from starts that learned potentials proposed, and r²SCAN+rVV10, optB88-vdW and RPBE are single points on those structures. optB88-vdW is close kin to rev-vdW-DF2, so their agreement shows little. RPBE has no dispersion, so it binds large fragments too weakly, to the slab and to each other. A star marks what is adsorbed. Energies are electronic, with no zero-point energy unless they say so. PET-MAD ran with D3 dispersion. The slab is Co36Si72, with its lowest 54 atoms held, in a cell of 1.12 nm² by 25 Å, with a dipole correction. Its k-mesh is 2×2 shifted for structures and 3×3 shifted for energies, which are extrapolated from a Gaussian smearing of 0.2 eV. Each energy had a search for lower electronic states. rev-vdW-DF2's also tested for a magnet, and the other methods have spin only where it found one. In a bond or a structure the slab's atoms are marked (s) and the layer's (l), and z is from the slab's highest atom under the layer alone. Atoms count as bonded within 1.22 times the sum of their covalent radii plus 0.1 Å, and hollows of different stacking aren't told apart. Wavenumbers are with the slab held still, so by the reduced mass the stretch of a bond to one of its atoms is too low, by up to about half where that atom is much the lighter. The layer is held still too, so the stretch of a heavy atom's bond to one of its light atoms can be several times too low. The layer's copies are spectators, and whatever the equation names is added to them. Every structure has that same count, which stay whole on the slab but are arranged anew, and its energy is taken against the layer alone, as its own search arranged it, which needn't be the lowest way. What is added can squeeze the spectators into the rest of a small cell, which can cost more than on a wide face at this coverage. Only a metal atom that is added, bare or in a complex, may bond to spectators, and not if one of its ligands is their like. Any other bond to one counts as another species, and so as another step. Whether such a layer would form, or last at a process's temperature, isn't tested here.", "the_layer_alone_in_rev-vdW-DF2": {"copies_by_their_bonds": {"C to 1 Si": 6}, "it_rebuilds_the_face": "It moves atoms of the slab by up to about 0.9 Å."}, "known_errors": ["Against 9 binding energies of H, O and small molecules on Ru, Rh and Ir, derived from measurements, the mean absolute error was 0.33 eV (29% of the mean size) in rev-vdW-DF2, 0.49 (43%) in r²SCAN+rVV10, 0.33 (29%) in optB88-vdW and 0.29 (25%) in RPBE. In rev-vdW-DF2, all of them were too strong. RPBE's error is mostly that of NH₃ and two alkanes, which it binds too weakly or not at all. In rev-vdW-DF2, 7 differences between them of over 0.2 eV (0.61 on average) were 25% off, and 100% had the right sign. So rev-vdW-DF2 missed our pass mark (0.2 eV and 25%, with differences under 50% off and 85% right in sign). Trends between faces are barely tested. No measured case had a halogen, a precursor or a large ligand, or was on Mo or a compound.", "That check is of clean faces. Among spectators only two values were checked, water's binding among O on Ru and CO's barrier to burning among O on Rh (with 0.44 of a layer, against the measured 0.5), and the mean absolute error was 0.18 eV (20% of the mean size) in rev-vdW-DF2, 0.33 (37%) in r²SCAN+rVV10, 0.18 (21%) in optB88-vdW and 0.27 (30%) in RPBE. These are too few for a pass.", "A lower arrangement may exist. A fragment that is no step's reactant has seldom had such a start.", "Of 161 random states and tops on covered faces, a search twice as long from another seed found one lower by over 0.1 eV for 29 (18%), by 1.12 eV at most, and only a higher one for 25. It found one for 1 of the 2 that had none.", "In 14 random cases with no spin in the narrower cells, VASP's r²SCAN+rVV10 gave the saddles' heights over their two ends within 0.008 eV of this program's on average (1.0% of their mean size), and 0.04 eV at worst."], "search": "The learned potential PET-MAD relaxed 121 starts, and then 64 changes to the lowest. Another learned potential relaxed the lowest again. DFT relaxed 4 of the proposed structures.", "reaction": "0.5 H2(g) → H*", "its_energy_eV": {"covered": {"rev-vdW-DF2": -0.49, "r²SCAN+rVV10": -0.51, "optB88-vdW": -0.52, "RPBE": -0.49, "range": "0.03 eV, 6% of their mean size (0.03 eV without RPBE)", "signs": "agree"}, "clean": {"rev-vdW-DF2": -0.35, "r²SCAN+rVV10": -0.5, "optB88-vdW": -0.31, "RPBE": -0.27}}, "rise_from_the_clean_face_eV": {"rev-vdW-DF2": -0.13, "r²SCAN+rVV10": -0.01, "optB88-vdW": -0.21, "RPBE": -0.22, "range": "0.21 eV, 147% of their mean size (0.20 eV without RPBE)", "signs": "too near zero to tell"}, "in_rev-vdW-DF2": {"bonded": "H to 1 Si", "bonded_on_the_clean_face": "H to 1 Co and 1 Si", "bonds_to_the_slab_Å": {"H1–Si(s)": [1.51]}, "bader_charge_e": -0.64, "work_function_eV": {"the_layer_alone": 4.23, "with_it": 4.28}, "wavenumbers_cm-1": "549 569 1976", "to_the_nearest_spectators_Å": ["H1–H(l) 2.86", "H1–H(l) 2.87", "H1–H(l) 2.89"], "structure_Å": "H1 0.00 0.00 1.47; Si(s) 0.01 0.02 -0.04; H(l) 1.17 2.49 2.25; H(l) 2.75 -0.24 2.26; H(l) -1.21 2.50 2.27"}, "notes_on_the_results": {"doubts": ["H*, with the layer, moves an atom of the slab by about 0.93 Å, so it doesn't simply lie on the face as that was cut."]}, "run_times": ["a search for a fragment's layers with the learned potential PET-MAD (168 atoms): 4,833 s on 16 vCPUs (AMD EPYC).", "anneals by molecular dynamics, and relaxations with a learned potential, and not DFT (132 atoms): 98 s on one shared H100.", "relaxations with a learned potential, and not DFT, 2 runs (132 to 133 atoms): 1 to 2 s each on one shared H100.", "rev-vdW-DF2 relaxation of a slab in our DFT code, 8 runs (132 to 133 atoms): 60 to 243 s each on 16 vCPUs (AMD EPYC, Intel Xeon).", "rev-vdW-DF2 single point on a slab in our DFT code, with a search for lower electronic states, 4 runs (132 to 133 atoms): 62 to 888 s each on 16 vCPUs (AMD EPYC, Intel Xeon).", "a search for a fragment's poses with the learned potential PET-MAD (109 atoms): 80 s on 16 vCPUs (Intel Xeon).", "a search for a fragment's poses among spectators with the learned potential PET-MAD (133 atoms): 1,836 s on 16 vCPUs (Intel Xeon).", "r²SCAN+rVV10 single point on a slab in our DFT code, with a search for lower electronic states, 2 runs (132 to 133 atoms): 195 to 630 s each on 16 vCPUs (AMD EPYC, Intel Xeon).", "optB88-vdW single point on a slab in our DFT code, with a search for lower electronic states, 2 runs (132 to 133 atoms): 55 to 59 s each on 16 vCPUs (AMD EPYC).", "RPBE single point on a slab in our DFT code, with a search for lower electronic states, 2 runs (132 to 133 atoms): 41 to 53 s each on 16 vCPUs (AMD EPYC).", "rev-vdW-DF2 force constants of an adsorbate by finite differences in our DFT code (133 atoms): 306 s on 16 vCPUs (Intel Xeon)."]}